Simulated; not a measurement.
{"formula": "SrCuGe", "space_group": "I4_1md", "property": "relaxed structure and formation energy", "method": {"name": "r²SCAN", "program": "dft", "known_error": "On alloys and other crystals with few anions or none in our tests, it missed measured formation enthalpies by 0.05 eV per atom and volumes by 1.5% on average. Its competing phases and elements may have used any of our builds. Put on one zero, their energies agreed within 0.13 meV per atom in nine of ten, but about one magnetic run in fifty ended in another state."}, "notes": ["A learned potential took the relaxation's first steps, and DFT finished it. No distortion of lower symmetry was looked for, except any that an order of spins or orbitals brings, so the crystal may be unstable against one.", "The hull is built from a list of measured and predicted phases of these elements, in the same method. Most of those were relaxed by a learned potential and then loosely by DFT, which in a few left the potential's cell as it was.", "In our tests the cohesive energies of 22 transition metals missed by 0.4 eV per atom on average, and a compound carries its elements' errors in proportion.", "The states at the Fermi level are averaged over about 0.1 eV.", "The formation energy is relative to fcc Sr (ferromagnetic in r²SCAN, unlike the real metal; the moments lower that metal by about 8 meV per Sr atom), fcc Cu and diamond Ge."], "values": {"formation_energy_eV_per_atom": -0.45, "energy_above_hull_meV_per_atom": 31, "cohesive_energy_eV_per_atom": 3.64, "band_gap_eV": 0.0, "states_at_fermi_level_per_eV_per_atom": 0.42, "unenhanced_sommerfeld_coefficient_mJ_per_K2_per_mol_of_atoms": 1.0, "density_g_per_cm3": 5.41, "volume_Å3_per_atom": 22.9, "magnetic_order": "none", "dimensions_of_bonding": 3, "is_polar": true, "nearest_neighbours_Å": {"Cu–Ge": 2.45, "Sr–Cu": 3.24}, "neighbours": {"Sr": "6 Cu (2 at 3.24 and 4 at 3.31 Å) and 6 Ge (2 at 3.27 and 4 at 3.30 Å)", "Cu": "3 Ge (1 at 2.45 and 2 at 2.48 Å) and 6 Sr (2 at 3.24 and 4 at 3.31 Å)", "Ge": "3 Cu (1 at 2.45 and 2 at 2.48 Å) and 6 Sr (2 at 3.27 and 4 at 3.30 Å)"}, "lowest_mixture_of_other_formulas": [{"formula": "SrGe", "space_group": "Cmcm", "share_of_atoms": 0.667, "formation_energy_eV_per_atom": -0.721, "structure_is_from": "the Materials Project"}, {"formula": "Cu", "share_of_atoms": 0.333}], "energy_above_that_mixture_meV_per_atom": 31}, "structure": {"cell": {"a": 4.338, "c": 14.605}, "sites": [["Sr", "4a", 0, 0, 0], ["Cu", "4a", 0, 0, 0.4148], ["Ge", "4a", 0, 0, 0.5827]], "relaxed_in": "r²SCAN", "before_relaxation": {"source": "a calculated one from the Alexandria database", "space_group": "I4_1md", "cell": {"a": 4.364, "c": 14.752}, "sites": [["Sr", "4a", 0, 0, 0], ["Cu", "4a", 0, 0, 0.4154], ["Ge", "4a", 0, 0, 0.5831]]}}, "notes_on_the_results": {"notes": ["Another structure of this formula, one built by analogy with a form of SrCuSi, in space group P6_3/mmc, lies 14 meV per atom below the crystal. That structure has a formation energy of −0.463 eV per atom and 23.4 Å³ per atom, and is listed with 6 atoms in its primitive cell. On its own mesh of k-points, that structure's gap is zero in r²SCAN.", "No lower state came from starting with parallel or opposed spins."]}, "run_times": {"relaxation_and_ground_state": ["The learned potential PET-MAD, first guess at the structure, which DFT may not use (6 atoms): 14 s on 4 vCPUs (AMD EPYC).", "r²SCAN single point, 8 runs (6 atoms): from 8 s (243 k-points, light settings) to 18 s (800 k-points) on 4 vCPUs (AMD EPYC), summing to 97 s.", "r²SCAN single point, 2 runs (spin-polarised, light settings): 16 s (12 atoms, 128 k-points) and 35 s (24 atoms, 64 k-points) on 16 vCPUs (AMD EPYC).", "r²SCAN relaxation (6 atoms, 288 k-points, 5 steps): 17 s on 4 vCPUs (AMD EPYC).", "r²SCAN single point with band energies (6 atoms, 400 k-points, bands at 172 k-points): 29 s on 4 vCPUs (AMD EPYC).", "Together these used 24 vCPU-minutes."]}}